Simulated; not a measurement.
{"formula": "C9H18N4O5", "space_group": "P2_1", "property": "electric field gradients and quadrupole couplings", "method": {"name": "r²SCAN+rVV10", "program": "dft", "known_error": "In our tests on 74 crystals, 83 quadrupole couplings of various elements lay typically 10% from the measured ones, and within 25% four times in five, though small ones can be far off."}, "notes": ["The gradients are for atoms at rest. Vzz is the tensor's principal value of largest size. A coupling is the size of eQVzz/h, for the isotope's tabulated quadrupole moment Q (Stone, IAEA, INDC(NDS)-0833, 2021). A site's number counts its element's sites in the structure's order.", "Our tests had no ²H, and no ¹⁴N in a molecule. Where water or a CH₃, NH₃ or NH₄ group turns, a measured coupling is an average, and can be far smaller.", "The remaining notes are on the crystal's structure and ground state.", "In a crystal of molecules, the gap in r²SCAN+rVV10 was typically 35 to 45% narrower than by G₀W₀ in our tests."], "caution": "Some of these results are doubtful; see the notes after them.", "structure": {"cell": {"a": 4.554, "b": 14.713, "c": 8.844, "beta": 90.44}, "sites": [["C", "2a", 0.0195, -0.0079, 0.2081], ["C", "2a", 0.041, 0, 0.4967], ["C", "2a", 0.0884, 0.0644, 0.1171], ["C", "2a", 0.1705, 0.9622, 0.3492], ["C", "2a", 0.2447, 0.9705, 0.6252], ["C", "2a", 0.2684, 0.7904, 0.8963], ["C", "2a", 0.2879, 0.4912, 0.9783], ["C", "2a", 0.408, 0.8309, 0.7568], ["C", "2a", 0.4628, 0.2601, 0.3533], ["H", "2a", 0.0656, 0.2246, 0.7723], ["H", "2a", 0.028, 0.6279, 0.4031], ["H", "2a", 0.0204, 0.851, 0.6239], ["H", "2a", 0.0859, 0.746, 0.8648], ["H", "2a", 0.1261, 0.623, 0.5844], ["H", "2a", 0.1162, 0.6073, 0.0906], ["H", "2a", 0.1811, 0.475, 0.4851], ["H", "2a", 0.1866, 0.844, 0.9705], ["H", "2a", 0.1663, 0.8881, 0.3567], ["H", "2a", 0.2314, 0.1273, 0.4608], ["H", "2a", 0.2618, 0.114, 0.1264], ["H", "2a", 0.2851, 0.7233, 0.2364], ["H", "2a", 0.3433, 0.3447, 0.7891], ["H", "2a", 0.3574, 0.2868, 0.638], ["H", "2a", 0.4011, 0.9825, 0.3433], ["H", "2a", 0.4273, 0.7497, 0.9597], ["H", "2a", 0.4662, 0.4759, 0.0547], ["H", "2a", 0.4118, 0.3765, 0.213], ["O", "2a", 0.1084, 0.6845, 0.2352], ["O", "2a", 0.2838, 0.2911, 0.4495], ["O", "2a", 0.3858, 0.2824, 0.7483], ["O", "2a", 0.4424, 0.0207, 0.6715], ["O", "2a", 0.4608, 0.6785, 0.6552], ["N", "2a", 0.0301, 0.1004, 0.4922], ["N", "2a", 0.1079, 0.5624, 0.0006], ["N", "2a", 0.1978, 0.8846, 0.6698], ["N", "2a", 0.2183, 0.4468, 0.853]], "relaxed_in": "r²SCAN+rVV10", "starting_structure": "a measured one from the Crystallography Open Database"}, "values": {"sites": {"C1": {"Vzz_1e21_V_per_m2": -1.44, "asymmetry": 0.14}, "C2": {"Vzz_1e21_V_per_m2": 3.2, "asymmetry": 0.35}, "C3": {"Vzz_1e21_V_per_m2": -2.07, "asymmetry": 0.52}, "C4": {"Vzz_1e21_V_per_m2": 1.16, "asymmetry": 0.83}, "C5": {"Vzz_1e21_V_per_m2": 3.41, "asymmetry": 0.34}, "C6": {"Vzz_1e21_V_per_m2": 0.71, "asymmetry": 0.21}, "C7": {"Vzz_1e21_V_per_m2": -1.98, "asymmetry": 0.05}, "C8": {"Vzz_1e21_V_per_m2": 2.81, "asymmetry": 0.47}, "C9": {"Vzz_1e21_V_per_m2": 4.04, "asymmetry": 0.3}, "H1": {"Vzz_1e21_V_per_m2": 3.04, "asymmetry": 0.1, "isotope": "2H", "quadrupole_coupling_size_MHz": 0.21, "highest_NQR_line_MHz": 0.163}, "H2": {"Vzz_1e21_V_per_m2": 2.26, "asymmetry": 0.04, "isotope": "2H", "quadrupole_coupling_size_MHz": 0.156, "highest_NQR_line_MHz": 0.119}, "H3": {"Vzz_1e21_V_per_m2": 2.75, "asymmetry": 0.23, "isotope": "2H", "quadrupole_coupling_size_MHz": 0.19, "highest_NQR_line_MHz": 0.153}, "H4": {"Vzz_1e21_V_per_m2": 2.82, "asymmetry": 0.04, "isotope": "2H", "quadrupole_coupling_size_MHz": 0.195, "highest_NQR_line_MHz": 0.148}, "H5": {"Vzz_1e21_V_per_m2": 2.71, "asymmetry": 0.06, "isotope": "2H", "quadrupole_coupling_size_MHz": 0.187, "highest_NQR_line_MHz": 0.143}, "H6": {"Vzz_1e21_V_per_m2": 2.49, "asymmetry": 0.16, "isotope": "2H", "quadrupole_coupling_size_MHz": 0.172, "highest_NQR_line_MHz": 0.136}, "H7": {"Vzz_1e21_V_per_m2": 2.64, "asymmetry": 0.07, "isotope": "2H", "quadrupole_coupling_size_MHz": 0.182, "highest_NQR_line_MHz": 0.14}, "H8": {"Vzz_1e21_V_per_m2": 2.76, "asymmetry": 0.03, "isotope": "2H", "quadrupole_coupling_size_MHz": 0.191, "highest_NQR_line_MHz": 0.145}, "H9": {"Vzz_1e21_V_per_m2": 2.73, "asymmetry": 0.04, "isotope": "2H", "quadrupole_coupling_size_MHz": 0.189, "highest_NQR_line_MHz": 0.143}, "H10": {"Vzz_1e21_V_per_m2": 2.57, "asymmetry": 0.05, "isotope": "2H", "quadrupole_coupling_size_MHz": 0.178, "highest_NQR_line_MHz": 0.136}, "H11": {"Vzz_1e21_V_per_m2": 2.94, "asymmetry": 0.09, "isotope": "2H", "quadrupole_coupling_size_MHz": 0.203, "highest_NQR_line_MHz": 0.157}, "H12": {"Vzz_1e21_V_per_m2": 3.17, "asymmetry": 0.1, "isotope": "2H", "quadrupole_coupling_size_MHz": 0.219, "highest_NQR_line_MHz": 0.169}, "H13": {"Vzz_1e21_V_per_m2": 2.48, "asymmetry": 0.14, "isotope": "2H", "quadrupole_coupling_size_MHz": 0.171, "highest_NQR_line_MHz": 0.134}, "H14": {"Vzz_1e21_V_per_m2": 3.24, "asymmetry": 0.09, "isotope": "2H", "quadrupole_coupling_size_MHz": 0.224, "highest_NQR_line_MHz": 0.173}, "H15": {"Vzz_1e21_V_per_m2": 2.69, "asymmetry": 0.04, "isotope": "2H", "quadrupole_coupling_size_MHz": 0.186, "highest_NQR_line_MHz": 0.141}, "H16": {"Vzz_1e21_V_per_m2": 2.82, "asymmetry": 0.04, "isotope": "2H", "quadrupole_coupling_size_MHz": 0.195, "highest_NQR_line_MHz": 0.148}, "H17": {"Vzz_1e21_V_per_m2": 2.94, "asymmetry": 0.08, "isotope": "2H", "quadrupole_coupling_size_MHz": 0.203, "highest_NQR_line_MHz": 0.157}, "H18": {"Vzz_1e21_V_per_m2": 2.65, "asymmetry": 0.01, "isotope": "2H", "quadrupole_coupling_size_MHz": 0.183, "highest_NQR_line_MHz": 0.138}, "O1": {"Vzz_1e21_V_per_m2": -11.4, "asymmetry": 0.92, "isotope": "17O", "quadrupole_coupling_size_MHz": 7.06, "highest_NQR_line_MHz": 1.89}, "O2": {"Vzz_1e21_V_per_m2": -13.2, "asymmetry": 0.53, "isotope": "17O", "quadrupole_coupling_size_MHz": 8.18, "highest_NQR_line_MHz": 2.34}, "O3": {"Vzz_1e21_V_per_m2": -10.6, "asymmetry": 0.97, "isotope": "17O", "quadrupole_coupling_size_MHz": 6.54, "highest_NQR_line_MHz": 1.74}, "O4": {"Vzz_1e21_V_per_m2": -14.0, "asymmetry": 0.29, "isotope": "17O", "quadrupole_coupling_size_MHz": 8.67, "highest_NQR_line_MHz": 2.56}, "O5": {"Vzz_1e21_V_per_m2": -13.4, "asymmetry": 0.37, "isotope": "17O", "quadrupole_coupling_size_MHz": 8.28, "highest_NQR_line_MHz": 2.42}, "N1": {"Vzz_1e21_V_per_m2": 2.61, "asymmetry": 0.29, "Vzz_axis": "towards a neighbouring C", "isotope": "14N", "quadrupole_coupling_size_MHz": 1.29, "highest_NQR_line_MHz": 1.06}, "N2": {"Vzz_1e21_V_per_m2": -3.19, "asymmetry": 0.89, "Vzz_axis": "at 90° to the line to its nearest atom, an H", "isotope": "14N", "quadrupole_coupling_size_MHz": 1.58, "highest_NQR_line_MHz": 1.53}, "N3": {"Vzz_1e21_V_per_m2": -7.25, "asymmetry": 0.45, "Vzz_axis": "at 85° to the line to its nearest atom, an H", "isotope": "14N", "quadrupole_coupling_size_MHz": 3.58, "highest_NQR_line_MHz": 3.09}, "N4": {"Vzz_1e21_V_per_m2": -6.52, "asymmetry": 0.27, "Vzz_axis": "at 51° to its shortest bond (to C)", "isotope": "14N", "quadrupole_coupling_size_MHz": 3.22, "highest_NQR_line_MHz": 2.64}}}, "ground_state": {"method": "r²SCAN+rVV10", "program": "dft", "energy_above_hull_meV_per_atom": 115, "magnetic_order": "none"}, "notes_on_the_results": {"notes": ["By Löwdin's projections, N2's p orbital along the axis of Vzz holds 1.47 electrons, and the two across it 1.26 each on average; N3's p orbital along the axis of Vzz holds 1.60 electrons, and the two across it 1.24 each on average; N4's p orbital along the axis of Vzz holds 1.52 electrons, and the two across it 1.21 each on average. These counts move charge from anions to cations, so they compare only between sites with like neighbours, and to about 0.03 electron. In our tests such counts followed large changes of a gradient, but not always those of about 10%.", "Where the asymmetry is near 1, Vzz's sign and axis say little.", "The remaining notes are on the crystal's structure and ground state.", "Its volume ends 6% smaller than in the measured structure from which it began. The calculation leaves out thermal and zero-point expansion."]}, "run_times": {"this_property": ["r²SCAN+rVV10 single point with electric field gradients (72 atoms, 72 k-points): 33 s on 16 vCPUs (AMD EPYC).", "r²SCAN+rVV10 single point (72 atoms, 72 k-points): 57 s on 16 vCPUs (AMD EPYC).", "Together these used 24 vCPU-minutes."]}}